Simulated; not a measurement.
{"material": "amorphous Al₅₅Y₄₀Zr₅ oxide", "nominal_atomic_percent": {"Al": 21.78, "O": 60.4, "Y": 15.84, "Zr": 1.98}, "how_its_cells_were_made": "The learned potential PET-MAD-S 1.6 cooled 6 melts of about 101 atoms (starting temperature 3400 to 3900 K) at 74 to 85 K/ps, with its pressure corrected to DFT's, to 45% of their starting temperature, and then to 300 K in a few ps. VASP, in r²SCAN+rVV10 without spin, then relaxed each glass's atoms and volume at 0 K. Springs kept the hot anions from pairing. So fast a quench leaves more disorder than a real glass has, and the composition may really crystallise or unmix.", "cells": 6, "density": {"method": "The volume that VASP's r²SCAN+rVV10 gave after the learned potential's quench.", "known_error": "It was 4% from the measured density (root mean square) in 45 oxide glasses and dense films.", "g_per_cm3": 4.2}, "thermal_conductivity": {"method": "Calculated by the harmonic theory of Allen and Feldman, in r²SCAN+rVV10 without spin, by our plane-wave PAW DFT code. That relaxed each cell's atoms again at its volume, to 0.003 eV/Å, and found its force constants by perturbation theory, at 500 eV and Γ. They were interpolated to 4×4×4 wavevectors, with the long-ranged forces of the Born charges. A mode's diffusivity sums its couplings to the others by the heat flux, and we gave that sum's delta function a Gaussian's standard deviation of 1.2 to 1.3 meV, which is four spacings of the lower half of the modes. The modes have Bose–Einstein statistics, and the structure is frozen at every temperature. Anharmonicity, the long free paths of sound waves, any electrons' heat and a film's interfaces are left out.", "known_error": "It usually reads low, and it failed its check on films. For about 55 bulk oxide glasses at room temperature, it gave a median 0.8 of the measured value, and 0.65 to 1.1 for eight in ten. About a quarter of those were measured as diffusivities, which we multiplied by our own heat capacities. For 19 oxide and nitride films the median was 0.8 too, but that range was 0.5 to 1.6, and it predicted the changes between one laboratory's films no better than assuming none. In–Zn and In–Ga–Zn oxides read 0.45 to 0.75, and no oxide of Hf or Zr could be checked. Other temperatures are nearly unchecked, and the cold values can be much lower still, as Si₃N₄'s was at 100 K.", "numerical_tests": "In tests on three to fourteen oxide cells each, other k-points, a higher cutoff or HSE06 moved the value at 300 K by under 2%. Twice the atoms moved Al₂O₃'s by 2%, and SiO₂'s by −1 ± 8%. VASP's force constants, with our own sum, agreed within 3% in two cells.", "at_300_k_w_per_m_k": 1.01, "its_standard_error_over_the_cells": 0.01, "by_cell_at_300_k_w_per_m_k": {"1": 1.03, "2": 1.02, "3": 0.999, "4": 1.03, "5": 1.04, "6": 0.958}, "thermal_diffusivity_at_300_k_mm2_per_s": 0.427, "by_temperature_w_per_m_k": {"100 K": 0.464, "150 K": 0.673, "200 K": 0.825, "250 K": 0.934, "300 K": 1.01, "400 K": 1.11, "500 K": 1.17, "600 K": 1.2}}, "minimum_thermal_conductivity": {"method": "Cahill and Pohl's formula, for comparison, with the speeds of sound from Voigt's averages of VASP's r²SCAN+rVV10 elastic constants. For those a learned potential proposed how the ions follow a strain.", "known_error": "For about 75 oxides and nitrides, the value at 300 K was a median 1.0 times the measured one, and 0.7 to 1.6 for eight in ten. Such cells' Young's moduli average about a fifth under the measured ones, so the speeds are probably a tenth low.", "longitudinal_and_transverse_speeds_km_per_s": [6.4, 3.4], "at_300_k_w_per_m_k": 1.1, "at_high_temperature_w_per_m_k": 1.4}, "thermodynamics": {"method": "Our harmonic sums over the same r²SCAN+rVV10 modes of our DFT code, at constant volume.", "known_error": "They weren't checked against measurements. They leave out anharmonicity, expansion, the glass transition and the configurational entropy.", "heat_capacity_j_per_g_k": {"100 K": 0.204, "150 K": 0.327, "200 K": 0.428, "250 K": 0.506, "300 K": 0.565, "400 K": 0.643, "500 K": 0.689, "600 K": 0.717}, "vibrational_entropy_at_300_k_j_per_k_and_mole_of_atoms": 16.9, "zero_point_energy_mev_per_atom": 77.2}, "vibrations": {"method": "Our sums over the same harmonic r²SCAN+rVV10 modes and Allen–Feldman diffusivities of our DFT code, with the cells pooled. A participation ratio is 1 where all atoms share a mode's energy equally.", "known_error": "They weren't checked against measurements. In four cells of various glasses, VASP's wavenumbers agreed within about 5 cm⁻¹ (root mean square). So small a cell describes the lowest band poorly, and overstates a localised mode's participation ratio.", "columns": ["per cent of the modes", "their mean diffusivity in mm²/s", "per cent of the conductivity at 300 K", "their mean participation ratio at Γ", "per cent of the infrared intensity at Γ, by the Born charges of every cell"], "by_wavenumber_per_cm": {"0 to 50": [0.8, 1.434, 3.9, 0.18, 0.0], "50 to 100": [4.6, 0.699, 10.4, 0.23, 1.2], "100 to 150": [7.5, 0.563, 13.5, 0.27, 1.9], "150 to 200": [8.4, 0.508, 13.2, 0.36, 3.5], "200 to 250": [8.0, 0.45, 10.8, 0.43, 4.8], "250 to 300": [7.9, 0.412, 9.3, 0.48, 6.1], "300 to 350": [7.7, 0.381, 7.9, 0.47, 6.6], "350 to 400": [7.5, 0.373, 7.1, 0.43, 8.5], "400 to 450": [7.2, 0.364, 6.2, 0.41, 9.5], "450 to 500": [6.6, 0.36, 5.1, 0.39, 8.8], "500 to 550": [5.4, 0.339, 3.7, 0.36, 7.0], "550 to 600": [4.6, 0.285, 2.4, 0.32, 5.8], "600 to 650": [4.4, 0.245, 1.8, 0.29, 5.8], "650 to 700": [4.1, 0.232, 1.4, 0.26, 6.6], "700 to 750": [4.2, 0.216, 1.2, 0.23, 7.9], "750 to 800": [4.0, 0.206, 1.0, 0.2, 6.3], "800 to 850": [3.5, 0.216, 0.8, 0.17, 4.7], "850 to 900": [2.3, 0.2, 0.4, 0.11, 3.1], "900 to 950": [1.0, 0.117, 0.1, 0.05, 1.4], "950 to 1000": [0.3, 0.039, 0.0, 0.03, 0.6]}}, "dielectric_response": {"method": "Perturbation theory in r²SCAN+rVV10 by our DFT code, on a shifted 2×2×2 mesh, with the ions' part from the harmonic modes at Γ. One soft mode can dominate that part in a cell, so these are medians over every cell.", "known_error": "These weren't themselves checked against measurements. In 356 oxide cells both constants were a median 2% above those of a method in VASP, whose static constant erred by about 25% against measured oxides. That one was 1.6 to 1.8 times too high for five of nine films with much La or Zr, and only 0.4 to 0.6 of the four highest measured constants, those of Nb₂O₅, SrTa₂O₆, LaLuO₃ and a bismuth borate.", "electronic_dielectric_constant": 3.36, "static_dielectric_constant": 13.9, "mean_born_charges_e": {"Al": 2.75, "O": -2.1, "Y": 3.65, "Zr": 4.67}}, "run_times": ["r²SCAN+rVV10 relaxation, perturbation theory with a field and Allen–Feldman sums in our DFT code, 6 runs (101 atoms): 382 to 477 s each on 16 vCPUs (AMD EPYC)."]}